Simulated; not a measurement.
{"formula": "PdSn2", "space_group": "I4_1/acd", "property": "relaxed structure and ground state", "method": {"name": "BLYP", "program": "dft", "in_general": "The crystal is relaxed with density functional theory in a plane-wave PAW code, using BLYP, a GGA functional, with spin. DFT starts from a learned potential's guess (PET-MAD or PET-OMat) where that lies near the starting structure, and from the starting structure too where the guess goes far. A few collinear magnetic orders are tried wherever a moment survives, and the relaxation keeps the starting symmetry unless such an order lowers it. All this is at 0 K, for perfectly ordered crystals, without zero-point energy, spin–orbit coupling, a Hubbard U or long-range dispersion forces."}, "values": {"volume_Å3_per_atom": 24.33, "density_g_per_cm3": 7.82, "formation_energy_eV_per_atom": -0.221, "band_gap_eV": 0.0, "magnetic_order": "none"}, "structure": {"origin_choice": 2, "cell": {"a": 6.747, "c": 25.656}, "sites": [["Pd", "16d", 0, 0.25, 0.3165], ["Sn", "16e", 0.2513, 0, 0.25], ["Sn", "16f", 0.1592, 0.4092, 0.125]], "relaxed_in": "BLYP", "starting_structure": "a measured one from the Crystallography Open Database", "before_relaxation": {"space_group": "I4_1/acd", "origin_choice": 2, "cell": {"a": 6.491, "c": 24.353}, "sites": [["Pd", "16d", 0, 0.25, 0.3167], ["Sn", "16e", 0.2474, 0, 0.25], ["Sn", "16f", 0.1578, 0.4078, 0.125]]}}, "measured": ["Measured at an unlisted temperature: a = 6.491 Å and c = 24.353 Å (Solid State Sciences 6, 147, 2004; COD 1536200). The relaxed volume is 13.8% larger. In the measured cell, the relaxed fractional coordinates put every atom within 0.03 Å of its measured place."], "notes_on_the_results": {"notes": ["Relaxed PdSn₂: space group I4_1/acd, 24 atoms in the primitive cell, 24.33 Å³ per atom, 7.82 g/cm³", "Neighbours: Pd has 8 Sn (2 at 2.93, 2 at 2.94 and 4 at 2.95 Å) and 1 Pd at 3.00 Å. Sn1 has 4 Pd (2 at 2.93 and 2 at 2.94 Å) and 6 Sn (2 at 3.32 and 4 at 3.37 Å). Sn2 has 4 Pd at 2.95 Å and 3 Sn (1 at 3.04 and 2 at 3.32 Å).", "Formation energy: −0.221 eV per atom, from fcc Pd (space group Fm-3m, ferromagnetic in BLYP, unlike the real metal) and grey Sn (space group Fd-3m).", "Magnetism: no moments. No lower state came from starting with parallel spins.", "Band gap (BLYP): none, so it is a metal. The density of states at the Fermi level, averaged over about 0.1 eV, is 0.42 per eV per atom."]}, "run_times": {"this_calculation": ["The learned potential PET-MAD, first guess at the structure, which DFT may not use (24 atoms): 11 s on 4 vCPUs (AMD EPYC).", "BLYP single point, 4 runs (24 atoms): from 18 s (64 k-points, light settings) to 35 s (25 k-points, spin-polarised) on 4 vCPUs (AMD EPYC), summing to 1.9 min.", "BLYP single point (24 atoms, 243 k-points): 16 s on 16 vCPUs (AMD EPYC).", "BLYP relaxation, 2 runs (24 atoms): 24 s (72 k-points, 6 steps) and 29 s (243 k-points, 4 steps) on 16 vCPUs (AMD EPYC).", "BLYP single point with band energies (24 atoms, 72 k-points, bands at 58 k-points): 22 s on 16 vCPUs (AMD EPYC).", "Together these used 32 vCPU-minutes."]}}